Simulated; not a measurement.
{"formula": "LaTiNbO6", "space_group": "C2", "property": "core-level shift in X-ray photoemission", "of": {"line": "La 3d", "reference": "fcc lanthanum, in space group 225"}, "method": {"name": "r²SCAN without spin–orbit coupling, with a core electron taken out of one atom in a supercell of 54 atoms, and the valence electrons relaxed (ΔSCF). Our own script subtracts the reference crystal's result", "program": "VASP 6.6.1, with our DFT code and pydefect 0.10.1 for a charged supercell's images", "known_error": "We have set no line of La against a measurement, and it may miss by more than other elements' did. In our tests on 16 lines of oxides with a gap, 11 shifts were 0.4 to 1.5 eV above the measured ones, by 1.1 on average, and the others, which were Ti's and those of the narrow-gap Bi₂O₂Se, were up to 0.8 below them."}, "notes": ["The hole leaves the supercell charged. The screening part includes a correction of +0.49 eV for its periodic images, with the electrons' permittivity of 4.1 to 5.2 that our DFT code gives in r²SCAN.", "Counted from the valence band's top, as the known error's measurements of such crystals are too, a shift tells as much of that top as of the atom's charge. Counted from the Fermi level, as most spectra are, the line would lie higher by up to that top's real distance from the conduction band. The top is r²SCAN's, whose error differs between kinds of state, so a small shift between two crystals with unlike tops may be the functional's.", "A real line of La is often split, since a hole can change the filling of the f shell or couple to it, and this gives only one energy for it. The shell needn't screen the hole here as it does in the reference, which can itself shift the line by 1 eV or more. In our tests, a second code's shift was 0.7 eV lower than VASP's for La in LaN, and 1.2 for Ce in CeO₂.", "The sites of La are numbered as the structure lists them, and a value without a site is the mean over its atoms.", "A positive shift is a higher binding energy than the reference's. The initial-state part is from the level's depth in the ground state, and the screening part is positive where the hole is screened less well than in the reference. Satellites, vibrations and surfaces are left out.", "The level's depth is from the crystal's own cell, and the screening part from two runs of the supercell with the same settings, with the hole and without. There the hole's atom is a species of its own, and the others may have softer PAW files.", "The reference was calculated at its structure as relaxed in r²SCAN.", "The remaining notes are on the crystal's structure and ground state.", "In a wide-gap oxide of Ti, V, Nb, Ta, Mo or W, the gap in r²SCAN is typically 0 to 15% below the measured edge of absorption, by our tests."], "values": {"binding_energy_shift_eV": 0.75, "initial_state_part_eV": -3.29, "screening_part_eV": 4.04, "binding_energy_shift_by_site_eV": {"La1": 0.75, "La2": 0.75}, "initial_state_part_by_site_eV": {"La1": -3.3, "La2": -3.28}, "screening_part_by_site_eV": {"La1": 4.05, "La2": 4.03}, "counted_from": "the valence band's top", "reference_counted_from": "the Fermi level"}, "structure": {"cell": {"a": 11.191, "b": 8.858, "c": 5.273, "beta": 115.06}, "sites": [["La", "2a", 0, 0, 0], ["La", "2b", 0, 0.3796, 0.5], ["Ti", "4c", 0.236, 0.6059, 0.2023], ["Nb", "4c", 0.2304, 0.77, 0.6955], ["O", "4c", 0.1411, 0.6063, 0.7931], ["O", "4c", 0.1406, 0.1498, 0.4041], ["O", "4c", 0.141, 0.2279, 0.9029], ["O", "4c", 0.1406, 0.7678, 0.2865], ["O", "4c", 0.1404, 0.9343, 0.7724], ["O", "4c", 0.1462, 0.4467, 0.2785]], "relaxed_in": "r²SCAN", "starting_structure": "a calculated one from the Materials Project"}, "ground_state": {"method": "r²SCAN", "program": "our DFT code", "energy_above_hull_meV_per_atom": 14, "magnetic_order": "none"}, "notes_on_the_results": {"notes": ["Only the shift is given, since we have no measured line of the reference to set a scale.", "The remaining notes are on the crystal's structure and ground state.", "The crystal lies 14 meV per atom above another structure of this formula, one from the Materials Project in space group Pna2_1."]}, "run_times": {"this_property": ["Our DFT code, r²SCAN DFPT permittivity and Born charges with their ground state (18 atoms, 45 k-points, further k-points of its own for the field's response): 12 s on 16 vCPUs (AMD EPYC).", "pydefect, image-charge correction: 3 s on 4 vCPUs (AMD EPYC).", "Its runs, timed or not, include those on its reference."]}}